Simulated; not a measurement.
{"material": "amorphous SiO₂/largely crystalline HfO₂ with an oxide layer of 50% Ta and 50% W, at 3.6×10¹⁴ cations/cm²", "family": "thinner and thicker dipole layers between amorphous silica and largely crystalline hafnia", "design": {"dopant": "W", "codopant": "Ta", "share": 50, "cations": 4}, "added_cations_1e14_per_cm2": {"Ta": 1.81, "W": 1.81}, "method": "Learned potentials made this structure. NEP89 quenched the two films, and PET-MAD relaxed them, and then, with every mass set to 25 u, melted the middle of the stack at 5000 K, held it at 3200 K for 4.5 ps, cooled it to 1400 K in 9 ps and then to 100 K, and relaxed it. r²SCAN at 500 eV (PAW, Γ point, dipole correction) then relaxed it for up to 12 steps, towards 0.12 eV/Å. Atoms tagged 0 stayed where the potentials put them, and those tagged 2 moved as one body. The undoped stacks' and crystalline oxides' values were calculated beforehand in the DFT code, with the same PAW files. A threshold shift is the vacuum step of a blank, which is the same stack with a layer of HfO₂, less this stack's. The blank's layer has as many cations as this one. What HSE06 adds to the blank is taken from a blank with eight. No cell was tested for whether bonds still join the silica to the hafnia.", "check_against_measurements": "At this dose the method failed its check. With La, Al and Y, mean shifts from the blank were 0.165 V off, where predicting no shift gives 0.166, though the three came out in the measured order. From the stack with no layer, which wasn't the check's zero, they were 0.05 V off. The measured values were interpolated or scaled from other doses, and the other elements and quantities are unchecked at this one. Measured with Ta alone, in other stacks: about +0.1 V from a cap of unknown dose (Sato et al., VLSI Symposium 2008). No measured shift was compared for W.", "limits": "There is no silicon channel, gate metal or fixed charge, and the layer was put at the interface by hand. The potentials have no explicit long-range electrostatics. PET-MAD's energies favour large dipoles more than r²SCAN's do, so it probably exaggerates differences between layers. The slab's free faces can set its gap. The melt's height is fixed by an assumed volume for each oxide, which the added thickness mostly repeats.", "note": "This is one small glass. Its step scatters from glass to glass by 0.6 to 1.2 V, depending on the layer, so only the mean of many is a prediction. A state's shares are as the DFT code divides it among the atoms, and another division would give other shares.", "zero_of_the_shifts": "The blank only adds HfO₂ to HfO₂, which should shift nothing, yet its vacuum step lies 0.21 ± 0.05 V from that of the stack with no layer, for an unknown cause. So the zero of these shifts is unsure by about that much, and those from the blank were mostly more negative than the measured ones. This layer's mean shift is negative from the blank and positive from the stack with no layer, so the calculation doesn't show which way it moves a threshold.", "threshold_shift_of_all_cells_V": {"mean": -0.165, "standard_error": 0.078, "cells": 126, "mean_from_the_stack_with_no_layer": 0.047}, "r2SCAN": {"vacuum_step_hafnia_less_silica_eV": -0.599, "slab_gap_eV": 3.062, "highest_filled_state_shares": {"O": 0.96, "Si": 0.0, "Hf": 0.04, "Ta": 0.0, "W": 0.0}, "lowest_empty_state_shares": {"O": 0.42, "Si": 0.02, "Hf": 0.02, "Ta": 0.0, "W": 0.54}, "threshold_shift_V": -1.039, "largest_force_left_eV_per_angstrom": 0.089, "dopants": {"Ta": {"effective_coordination_number": 4.92, "oxygen_bond_angstrom": 1.927, "share_of_its_oxygens_on_Si": 0.0, "share_of_its_oxygens_on_Hf": 0.89}, "W": {"effective_coordination_number": 4.28, "oxygen_bond_angstrom": 1.809, "share_of_its_oxygens_on_Si": 0.22, "share_of_its_oxygens_on_Hf": 0.67}}, "Si_O_Si_bridges": 44, "oxygens_on_one_Si": 8, "O_O_bonds": 0}, "HSE06_on_that_structure": {"vacuum_step_hafnia_less_silica_eV": -0.646, "slab_gap_eV": 4.149}, "structure_from_the_learned_potentials": {"cell_angstrom": [10.5, 10.5, 28.0], "elements": "O O Si O Si O Si O O O O Si O Si O O Si O O O O O O Si O O O O Si O O O Si Si Si O O Si O O Si O Si O O Si Si O O Si O Si Si O Si Si O O O O O O O O O O O Si O O Si Si O O Hf Hf O O O Hf Hf O O O O Hf Hf O Hf O Hf Hf O O O O O O O Hf Hf O O O O O O O O O Hf Hf O O O Hf Hf O O Hf O Hf O O O O Hf O Hf Hf O Hf Hf O O O O O Hf O Hf O O O O O O O O O O O Ta O W O W Ta O", "tags": "000011001110110101010000001100001000010110110011101011110100011001001010111221221112122122212111212211112111122112121222212221112221122212121221111111111111111", "positions_angstrom": [[2.664, 7.051, 7.25], [5.564, 3.476, 7.721], [6.219, 0.589, 6.751], [2.446, 10.055, 8.661], [6.391, 3.599, 10.902], [4.812, 6.296, 11.807], [6.163, 3.412, 6.221], [1.375, 8.033, 5.217], [8.218, 0.277, 10.33], [6.573, 6.849, 9.806], [9.41, 8.752, 11.406], [8.824, 4.387, 7.039], [4.931, 3.762, 10.108], [4.989, 10.375, 11.463], [7.292, 1.156, 7.863], [8.888, 4.473, 13.565], [5.41, 6.345, 5.727], [3.973, 7.176, 9.574], [6.736, 7.254, 5.418], [0.159, 10.401, 9.702], [0.376, 8.959, 7.468], [8.032, 5.595, 7.719], [9.531, 3.603, 8.279], [0.558, 3.048, 8.301], [3.46, 4.846, 8.3], [6.916, 9.828, 6.017], [7.554, 4.756, 11.251], [5.612, 0.594, 10.092], [0.179, 8.973, 5.87], [4.008, 6.889, 5.033], [3.392, 2.081, 8.321], [5.607, 4.732, 5.403], [1.161, 3.504, 11.233], [7.649, 8.38, 6.209], [3.836, 6.4, 8.177], [9.908, 4.815, 5.898], [5.872, 1.86, 5.754], [9.634, 10.301, 10.939], [5.21, 6.528, 7.326], [0.936, 7.968, 9.941], [9.028, 4.814, 11.999], [7.77, 8.082, 7.819], [5.247, 7.336, 10.575], [9.202, 6.826, 9.528], [9.162, 8.438, 5.571], [3.307, 0.58, 7.699], [7.82, 6.798, 8.756], [10.419, 0.494, 12.199], [10.083, 3.709, 11.427], [0.934, 4.253, 5.793], [1.975, 2.503, 12.163], [4.21, 3.451, 8.585], [7.088, 1.105, 9.521], [8.201, 1.579, 12.932], [1.025, 9.29, 8.916], [6.617, 1.744, 13.202], [0.987, 2.714, 5.171], [5.873, 0.382, 12.711], [1.383, 4.032, 7.322], [1.86, 5.415, 5.159], [4.829, 0.07, 7.447], [1.301, 3.029, 9.707], [7.27, 2.63, 9.971], [2.594, 0.757, 6.244], [7.766, 3.491, 6.239], [5.294, 8.789, 11.206], [0.278, 0.039, 5.364], [2.464, 6.873, 5.63], [7.502, 1.938, 18.189], [0.528, 1.597, 7.553], [10.058, 7.435, 10.728], [1.073, 1.298, 6.023], [5.984, 2.979, 12.344], [4.247, 5.885, 16.781], [7.077, 0.906, 16.328], [2.43, 8.778, 22.546], [0.959, 8.781, 21.153], [2.68, 1.176, 14.857], [8.93, 8.789, 20.945], [2.431, 1.776, 22.546], [8.967, 5.585, 18.872], [9.081, 1.481, 16.228], [6.406, 7.302, 16.92], [1.284, 0.029, 22.967], [9.304, 8.099, 16.538], [2.43, 5.274, 22.544], [10.347, 3.527, 21.43], [5.232, 1.243, 17.036], [7.684, 5.28, 22.53], [3.728, 7.027, 22.916], [5.093, 7.028, 21.44], [0.773, 8.492, 15.828], [3.727, 0.027, 22.921], [9.887, 3.638, 19.188], [0.484, 2.081, 14.287], [2.338, 7.527, 12.566], [8.93, 1.778, 20.948], [7.847, 7.321, 18.992], [0.962, 5.277, 21.147], [5.091, 0.028, 21.443], [6.152, 8.543, 18.743], [3.135, 5.373, 14.061], [5.53, 10.409, 19.417], [0.539, 6.521, 15.303], [3.676, 8.782, 20.96], [4.99, 6.934, 19.33], [9.868, 0.141, 19.204], [4.904, 3.638, 19.218], [7.472, 9.606, 17.496], [6.206, 8.78, 21.147], [5.094, 3.527, 21.44], [9.456, 0.781, 14.215], [0.812, 9.058, 17.646], [6.208, 1.776, 21.154], [1.008, 1.789, 17.297], [10.349, 7.029, 21.429], [9.521, 8.737, 18.533], [8.981, 7.032, 22.898], [6.538, 0.026, 22.965], [7.683, 8.78, 22.532], [8.934, 5.28, 20.945], [2.22, 5.491, 16.1], [1.283, 3.528, 22.967], [8.979, 0.031, 22.908], [3.68, 1.775, 20.96], [3.024, 3.531, 16.146], [9.407, 5.36, 15.23], [0.554, 9.909, 14.441], [7.685, 1.777, 22.536], [10.345, 0.031, 21.433], [3.728, 3.524, 22.916], [5.615, 1.779, 18.798], [9.566, 1.88, 18.295], [6.208, 5.28, 21.146], [6.539, 3.532, 22.961], [1.286, 7.026, 22.961], [10.336, 6.952, 19.227], [8.978, 3.53, 22.901], [1.886, 0.745, 13.017], [3.68, 5.274, 20.96], [3.907, 5.346, 18.798], [0.962, 1.78, 21.151], [6.54, 7.03, 22.96], [8.665, 5.029, 17.005], [6.466, 1.955, 14.779], [8.134, 6.858, 14.595], [4.494, 8.928, 17.522], [9.893, 6.238, 11.835], [1.974, 4.961, 11.392], [2.09, 5.415, 18.075], [7.944, 9.993, 14.904], [5.66, 8.454, 14.83], [7.516, 8.228, 15.634], [3.422, 0.079, 11.894], [3.08, 6.003, 12.426], [2.684, 7.669, 15.701], [1.654, 2.429, 15.775], [4.557, 7.738, 16.179], [0.651, 4.101, 15.723]]}, "structure_after_r2SCAN": {"cell_angstrom": [10.5, 10.5, 28.0], "elements": "O O Si O Si O Si O O O O Si O Si O O Si O O O O O O Si O O O O Si O O O Si Si Si O O Si O O Si O Si O O Si Si O O Si O Si Si O Si Si O O O O O O O O O O O Si O O Si Si O O Hf Hf O O O Hf Hf O O O O Hf Hf O Hf O Hf Hf O O O O O O O Hf Hf O O O O O O O O O Hf Hf O O O Hf Hf O O Hf O Hf O O O O Hf O Hf Hf O Hf Hf O O O O O Hf O Hf O O O O O O O O O O O Ta O W O W Ta O", "tags": "000011001110110101010000001100001000010110110011101011110100011001001010111221221112122122212111212211112111122112121222212221112221122212121221111111111111111", "positions_angstrom": [[2.664, 7.051, 7.25], [5.564, 3.476, 7.721], [6.219, 0.589, 6.751], [2.446, 10.055, 8.661], [6.416, 3.653, 10.858], [4.847, 6.34, 11.782], [6.163, 3.412, 6.221], [1.375, 8.033, 5.217], [8.215, 0.306, 10.324], [6.584, 6.875, 9.795], [9.423, 8.794, 11.39], [8.824, 4.387, 7.039], [4.944, 3.798, 10.083], [5.005, 10.43, 11.448], [7.292, 1.156, 7.863], [8.838, 4.566, 13.551], [5.41, 6.345, 5.727], [3.986, 7.201, 9.561], [6.736, 7.254, 5.418], [0.146, 10.418, 9.671], [0.376, 8.959, 7.468], [8.032, 5.595, 7.719], [9.531, 3.603, 8.279], [0.558, 3.048, 8.301], [3.46, 4.846, 8.3], [6.916, 9.828, 6.017], [7.593, 4.801, 11.194], [5.61, 0.651, 10.073], [0.179, 8.973, 5.87], [4.008, 6.889, 5.033], [3.392, 2.081, 8.321], [5.607, 4.732, 5.403], [1.189, 3.551, 11.216], [7.649, 8.38, 6.209], [3.836, 6.4, 8.177], [9.908, 4.815, 5.898], [5.872, 1.86, 5.754], [9.64, 10.344, 10.923], [5.21, 6.528, 7.326], [0.947, 7.99, 9.931], [9.04, 4.864, 11.989], [7.77, 8.082, 7.819], [5.267, 7.388, 10.556], [9.218, 6.846, 9.526], [9.162, 8.438, 5.571], [3.307, 0.58, 7.699], [7.836, 6.802, 8.756], [10.431, 0.556, 12.16], [10.122, 3.768, 11.459], [0.934, 4.253, 5.793], [2.023, 2.566, 12.141], [4.21, 3.451, 8.585], [7.093, 1.137, 9.516], [8.219, 1.694, 12.865], [1.022, 9.303, 8.911], [6.636, 1.837, 13.15], [0.987, 2.714, 5.171], [5.896, 0.463, 12.679], [1.383, 4.032, 7.322], [1.86, 5.415, 5.159], [4.829, 0.07, 7.447], [1.286, 3.016, 9.707], [7.288, 2.669, 9.936], [2.594, 0.757, 6.244], [7.766, 3.491, 6.239], [5.321, 8.844, 11.178], [0.278, 0.039, 5.364], [2.464, 6.873, 5.63], [7.491, 2.154, 18.139], [0.528, 1.597, 7.553], [10.07, 7.472, 10.724], [1.073, 1.298, 6.023], [5.988, 3.059, 12.294], [4.277, 6.046, 16.708], [7.072, 1.116, 16.293], [2.408, 9.028, 22.462], [0.938, 9.032, 21.069], [2.704, 1.276, 14.83], [8.909, 9.04, 20.862], [2.41, 2.027, 22.462], [8.936, 5.824, 18.808], [9.076, 1.691, 16.161], [6.443, 7.482, 16.835], [1.263, 0.28, 22.883], [9.338, 8.389, 16.491], [2.409, 5.525, 22.46], [10.326, 3.778, 21.347], [5.232, 1.493, 16.971], [7.663, 5.53, 22.446], [3.707, 7.277, 22.832], [5.072, 7.279, 21.356], [0.826, 8.654, 15.817], [3.706, 0.278, 22.837], [9.88, 3.879, 19.118], [0.524, 2.199, 14.22], [2.345, 7.598, 12.446], [8.909, 2.029, 20.864], [7.848, 7.574, 18.904], [0.941, 5.527, 21.064], [5.07, 0.279, 21.359], [6.132, 8.782, 18.655], [3.123, 5.457, 13.972], [5.498, 10.642, 19.325], [0.534, 6.68, 15.377], [3.655, 9.033, 20.876], [4.975, 7.184, 19.238], [9.862, 0.381, 19.111], [4.905, 3.895, 19.142], [7.43, 9.814, 17.382], [6.185, 9.03, 21.063], [5.073, 3.778, 21.356], [9.471, 0.935, 14.179], [0.884, 9.22, 17.63], [6.187, 2.027, 21.07], [1.013, 1.984, 17.242], [10.328, 7.279, 21.345], [9.565, 8.963, 18.475], [8.96, 7.282, 22.814], [6.516, 0.277, 22.881], [7.662, 9.03, 22.448], [8.913, 5.531, 20.861], [2.25, 5.64, 16.031], [1.262, 3.779, 22.883], [8.958, 0.282, 22.825], [3.659, 2.026, 20.876], [3.059, 3.671, 16.092], [9.441, 5.475, 15.184], [0.571, 10.046, 14.408], [7.664, 2.028, 22.452], [10.324, 0.282, 21.349], [3.707, 3.774, 22.832], [5.586, 2.021, 18.731], [9.551, 2.124, 18.233], [6.187, 5.53, 21.062], [6.518, 3.782, 22.877], [1.265, 7.276, 22.878], [10.329, 7.159, 19.152], [8.957, 3.78, 22.818], [1.902, 0.809, 13.005], [3.659, 5.525, 20.876], [3.903, 5.581, 18.734], [0.941, 2.03, 21.067], [6.518, 7.281, 22.876], [8.677, 5.208, 16.94], [6.465, 2.104, 14.71], [8.273, 7.053, 14.557], [4.53, 9.133, 17.353], [9.914, 6.286, 11.837], [2.009, 5.008, 11.3], [2.094, 5.605, 17.986], [7.939, 10.184, 14.842], [5.717, 8.558, 14.703], [7.558, 8.408, 15.556], [3.439, 0.124, 11.875], [3.091, 6.075, 12.337], [2.723, 7.807, 15.584], [1.697, 2.568, 15.713], [4.605, 7.882, 16.062], [0.697, 4.239, 15.578]]}, "run_times": ["melt and quench of 2 cells with the learned potential PET-MAD, 64 runs (159 atoms): 2,509 to 5,052 s each on 4 vCPUs (AMD EPYC, Intel Xeon).", "r²SCAN relaxation, 128 runs (159 atoms): 104 to 680 s each on 16 vCPUs (AMD EPYC, Intel Xeon).", "HSE06 single point, 4 runs (159 atoms): 399 to 726 s each on 16 vCPUs (AMD EPYC)."]}